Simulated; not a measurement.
{"formula": "BaSrCuO3", "space_group": "Imm2", "property": "band gap", "method": {"name": "HSE06, without phonons or spin–orbit coupling", "program": "dft", "known_error": "In our tests on nine magnetic oxides of copper, HSE06's gap was always wider than the measured one, by 1.4 eV on average."}, "notes": ["Whether the gap is direct is judged in the zone of the magnetic cell, which is twice as large as the crystal's primitive cell and folds its bands.", "Excitations within a partly filled d shell can absorb light far below this gap.", "The remaining notes are on the crystal's structure and ground state.", "r²SCAN can choose the wrong magnetic order, or give one to a crystal that really has none."], "structure": {"cell": {"a": 3.665, "b": 4.026, "c": 12.861}, "sites": [["Ba", "2a", 0, 0, 0], ["Sr", "2a", 0, 0, 0.2922], ["Cu", "2a", 0, 0, 0.6478], ["O", "2a", 0, 0, 0.4951], ["O", "2a", 0, 0, 0.7965], ["O", "2b", 0, 0.5, 0.6537]], "relaxed_in": "r²SCAN", "starting_structure": "a calculated one, made by putting other elements into a structure from the Materials Project or the Crystallography Open Database and relaxing it with the learned potential PET-OMat"}, "values": {"band_gap_eV": 2.87, "gap_type": "indirect", "least_direct_gap_eV": 3.23, "sizes_of_the_largest_moments_within_atomic_spheres_μB": {"Cu": 0.62}}, "ground_state": {"method": "r²SCAN", "program": "dft", "energy_above_hull_meV_per_atom": 27, "band_gap_eV": 1.1, "magnetic_order": "antiferromagnetic"}, "notes_on_the_results": {"notes": ["The remaining notes are on the crystal's structure and ground state.", "Another structure of this formula, one from Alexandria in space group C2/m, lies 20 meV per atom below the crystal."]}, "run_times": {"this_property": ["HSE06 single point with band energies (12 atoms, 36 k-points, bands at 9 k-points, spin-polarised): 38 s on 16 vCPUs (AMD EPYC)."]}}